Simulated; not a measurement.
{"formula": "Rb3NpF6", "space_group": "P2_1/c", "property": "Mössbauer parameters", "of": {"nucleus": "237Np"}, "method": {"name": "r²SCAN", "program": "dft", "known_error": "In our tests its isomer shifts missed 6 measured ones by 6 mm/s on average, of a range of 92."}, "notes": ["The parameters are for atoms at rest. They are calculated with harder PAW data than usual. Velocities are for the γ ray of 59.54 keV. They are calculated without the U, on the structure and in the magnetic order that r²SCAN+U gave. The coupling is eQVzz, for the ground level's tabulated quadrupole moment Q of +3886 mb (Stone, IAEA, INDC(NDS)-0833, 2021).", "The isomer shift is against NpAl₂, from the density at the nucleus by a straight line that is fitted to the measured shifts of 6 sites. So few sites, of which only one is in a metal, make the known error itself unsure. The one of Np(VI) was missed by 16 mm/s when it was left out of the fit. We haven't compared this nucleus's calculated couplings with measured ones.", "Spin–orbit coupling is left out, which can move the gradients at and beside Np. In our tests it moved some heavy elements' by next to nothing, and Bi's in Bi₂Se₃ by over half.", "The gradients are those of the magnetic state, whose order, uneven filling of the orbitals or slight distortion can give a site a gradient or an asymmetry that the structure's symmetry forbids.", "The remaining notes are on the crystal's structure and ground state.", "The ground state's moments on neptunium are the spins alone, without the orbital moments that spin–orbit coupling brings. The real moments on neptunium, and their order, may be quite different, or they may vanish.", "With spin–orbit coupling a gap in r²SCAN+U is usually too narrow, so it needn't be nearer the real one than the gap without.", "r²SCAN+U can choose the wrong magnetic order, or give one to a crystal that really has none."], "caution": "The crystal's structure or ground state is in some doubt; see the notes after the results.", "values": {"sites": {"Np": {"isomer_shift_mm_per_s": 35, "quadrupole_coupling_mm_per_s": null}}}, "structure": {"cell": {"a": 6.686, "b": 6.952, "c": 11.395, "beta": 123.43}, "sites": [["Rb", "2a", 0, 0, 0], ["Rb", "4e", 0.2165, 0.0544, 0.7418], ["Np", "2d", 0.5, 0, 0.5], ["F", "4e", 0.1699, 0.1813, 0.4452], ["F", "4e", 0.2396, 0.7388, 0.4174], ["F", "4e", 0.3974, 0.0656, 0.2737]], "relaxed_in": "r²SCAN+U (U = 1 eV on Np)", "starting_structure": "a calculated one from the Alexandria database"}, "ground_state": {"method": "r²SCAN+U", "program": "dft", "energy_above_hull_meV_per_atom": 49, "magnetic_order": "ferromagnetic", "kind_of_order_is_decided_in_this_method": false}, "notes_on_the_results": {"notes": ["At Np the calculation gives a quadrupole coupling eQVzz of −46.93 mm/s, from Vzz = −24.0 at 43° to its shortest bond (to F) and η = 0.59, with Vzz in 10²¹ V/m².", "No quadrupole coupling is given as a value, since the f shell may be partly filled, and this calculation can't be relied on for which of its orbitals are filled.", "No hyperfine field is given, since at Np it usually comes mostly from the 5f electrons' orbital moment, which needs spin–orbit coupling.", "The remaining notes are on the crystal's structure and ground state.", "The magnetic order is undecided, since the lowest states are too close to rank with confidence.", "The gap depends on the order: in r²SCAN+U and on the same k-points, another state, with opposed spins and no net moment, has a gap that is 0.05 eV wider.", "The electrons with a U may settle in several states, and this is the lowest that a search found in this cell."]}, "run_times": {"this_property": ["r²SCAN single point (20 atoms, 24 k-points, spin-polarised): 84 s on 4 vCPUs (Intel Xeon).", "r²SCAN single point (20 atoms, 96 k-points, spin-polarised): 73 s on 16 vCPUs (Intel Xeon).", "r²SCAN single point with electric field gradients (20 atoms, 96 k-points, spin-polarised, 800 eV cutoff): 60 s on 16 vCPUs (AMD EPYC).", "Together these used 41 vCPU-minutes."]}}